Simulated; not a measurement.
{"material": "amorphous W₅₀B₃₈Nb₁₂", "nominal_atomic_percent": {"B": 38.0, "Nb": 12.0, "W": 50.0}, "how_its_cells_were_made": "The learned potential PET-MAD-S 1.6 cooled 6 melts of about 100 atoms (starting temperature 4500 K) at 120 K/ps, with its pressure corrected to DFT's, to 45% of their starting temperature, and then to 300 K in a few ps. VASP, in r²SCAN at one k-point, without spin, then relaxed each glass's atoms and volume at 0 K. So fast a quench leaves more disorder than a real glass has, and the composition may really crystallise or unmix.", "cells": 6, "density": {"method": "The volume that VASP's r²SCAN gave after the learned potential's quench.", "known_error": "Against 31 measured amorphous metals it was 3% high on average, and its root-mean-square error in a change was 9%.", "g_per_cm3": 14.1}, "resistivity": {"method": "Calculated by the Kubo–Greenwood formula, in r²SCAN without spin, by our plane-wave PAW DFT code, at 500 eV on a shifted 3×3×3 mesh. The formula's delta function is broadened to a half-width of 0.1 eV at 1/e of its height. The cells' conductivities are averaged over the axes and then over the cells. The structure is VASP's relaxed one, with no thermal motion, so the temperature enters only by the Fermi function. Spin–orbit coupling, localisation beyond the cell, and a real sample's impurities, voids and surfaces are left out.", "known_error": "It narrowly missed our bar on 93 measured amorphous metals with under 40% of Mn, Fe and Co. It was about 10% low on average, and the root-mean-square error of the logarithm was 26% (32% among films), against 53% for one constant. By a split made afterwards, the 71 that are based on transition metals give 21% against 28%, with 83% of clearly different pairs in the right order, where our bar is 85%. All ten that measure over 300 µΩ cm came out at 0.4 to 0.7 of that. Only one of the 93 held nitrogen, and none was a boride or phosphide of an early transition metal.", "numerical_tests": "In tests on other cells, a 4×4×4 mesh moved seven resistivities by −2 to +7%. In PBEsol, 200 atoms moved three glasses' by about 1%, and raised a better conductor's by 19%. Our own sum on VASP's matrix elements agreed within 3% in three cells, in r²SCAN and PBEsol.", "cautions": ["Some of these results are doubtful; see the notes after them."], "at_300_k_microohm_cm": 173.0, "its_standard_error_over_the_cells": 5.0, "by_cell_microohm_cm": {"1": 161.0, "2": 159.0, "3": 194.0, "4": 168.0, "5": 180.0, "6": 179.0}, "at_other_broadenings_microohm_cm": {"0.05 eV": 199.0, "0.2 eV": 167.0, "0.4 eV": 159.0}, "notes_on_the_results": {"cautions": ["In cells 3, 5 and 6, the program found no broadening at which the conductivity is level at 300 K.", "Among the checked alloys that were calculated at 100 to 200 µΩ cm, one constant did as well as this method (22%), so a small difference from another such alloy may not be real."]}}, "thermal_conductivity": {"method": "The electrons' part is from the same Kubo–Greenwood sums, in r²SCAN without spin, by our plane-wave PAW DFT code. The vibrations' part is by the harmonic theory of Allen and Feldman, in r²SCAN without spin, by our plane-wave PAW DFT code. That relaxed the atoms of cells 1 and 2 again, and found the force constants by perturbation theory, at 500 eV and Γ with the levels smeared by 0.2 eV. They were interpolated to 4×4×4 wavevectors, and the theory's delta function was given a standard deviation of 0.62 to 0.65 meV. The structure is frozen at every temperature. Anharmonicity and the long free paths of sound waves are left out.", "known_error": "It failed our check on 17 totals from laboratories, with a root-mean-square error of the logarithm of 44%, against 42% for a guess from one resistivity for all. Without one paper's three Fe–Sn films, whose values are indirect, those are 27 and 39%. By a split made afterwards, the seven non-magnetic ones, all bulk glasses of Zr or Pd, give 9 and 15%, but are too few to judge by. The electrons' part has the resistivity's error. In five non-magnetic glasses the vibrations' part was 0.4 to 0.8 of what the measured total leaves after the Wiedemann–Franz law. Only room temperature was compared.", "total_at_300_k_w_per_m_k": 4.77, "electrons_part_at_300_k_w_per_m_k": 4.27, "their_lorenz_number_v2_per_k2": 2.46e-08, "vibrations_part_at_300_k_w_per_m_k": 0.5, "total_by_temperature_w_per_m_k": {"100 K": 1.81, "150 K": 2.56, "200 K": 3.3, "250 K": 4.04, "300 K": 4.77, "400 K": 6.25, "500 K": 7.74, "600 K": 9.23}}, "thermopower": {"method": "The same Kubo–Greenwood sums, in r²SCAN without spin, by our plane-wave PAW DFT code.", "known_error": "It isn't converged in the mesh or the broadening, and halving or doubling that flipped its sign in about a third of 270 alloys. In three papers' nine glasses, eight of them based on Ca or Ga, its sign was right, and its root-mean-square error was 4 µV/K, against 6 for guessing zero. It didn't follow their changes with composition.", "at_300_k_microvolt_per_k": 0.1, "its_standard_error_over_the_cells": 2.0, "at_other_broadenings_microvolt_per_k": {"0.05 eV": 0.9, "0.2 eV": -0.4}}, "density_of_states": {"method": "Our sums over the same levels, in r²SCAN without spin, by our plane-wave PAW DFT code, each broadened by exp(−x²/s²) with s = 0.15 eV, and counting both spins.", "known_error": "It wasn't checked against measurements. A measured Sommerfeld coefficient is larger than the bare one, by the electrons' coupling to vibrations and spins.", "at_the_fermi_level_per_ev_and_atom": 0.41, "bare_sommerfeld_coefficient_mj_per_k2_and_mole_of_atoms": 0.96, "by_depth_below_the_fermi_level_per_ev_and_atom": {"0.5 eV": 0.45, "1 eV": 0.52, "1.5 eV": 0.61, "2 eV": 0.68, "2.5 eV": 0.75, "3 eV": 0.78, "3.5 eV": 0.78, "4 eV": 0.74, "4.5 eV": 0.65, "5 eV": 0.51, "5.5 eV": 0.41, "6 eV": 0.35, "6.5 eV": 0.29, "7 eV": 0.24, "7.5 eV": 0.18, "8 eV": 0.19}}, "thermodynamics": {"method": "Our harmonic sums over the modes of cells 1 and 2, in r²SCAN without spin, by our plane-wave PAW DFT code, at constant volume and with no part for electrons or spins.", "known_error": "They weren't checked against measurements. They leave out anharmonicity, expansion, the glass transition and the configurational entropy.", "heat_capacity_j_per_g_k": {"100 K": 0.104, "150 K": 0.137, "200 K": 0.16, "250 K": 0.177, "300 K": 0.189, "400 K": 0.205, "500 K": 0.213, "600 K": 0.219}, "vibrational_entropy_at_300_k_j_per_k_and_mole_of_atoms": 25.4, "zero_point_energy_mev_per_atom": 55.9}, "run_times": ["r²SCAN ground state and Kubo–Greenwood sums in our DFT code, 6 runs (100 atoms): 123 to 147 s each on 16 vCPUs (AMD EPYC).", "r²SCAN relaxation, perturbation theory and Allen–Feldman sums in our DFT code, 2 runs (100 atoms): 471 to 491 s each on 16 vCPUs (AMD EPYC)."]}